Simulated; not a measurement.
{"formula": "Fe4Ni3", "space_group": "P6/mmm", "property": "magnetic ground state among collinear orders", "method": {"name": "r²SCAN", "program": "dft", "known_error": "On metals of V to Ni other than oxides and halides in our tests, it told rightly whether a magnet has a net moment or is an antiferromagnet in 82 of 96, made strong magnets' net moments 14% too large on average, and gave moments to 13 of 22 that have no magnetic order. Its competing phases and elements may have used any of our builds. Put on one zero, their energies agreed within 0.13 meV per atom in nine of ten, but about one magnetic run in fifty ended in another state."}, "notes": ["The moments are spins alone, and a site's is that within a sphere whose radius is about 0.4 of its atom's shortest bond.", "A label such as Fe1 counts that element's sites, in the structure's order.", "Moments that are too large can reverse the polarisation's sign, as they do in iron.", "r²SCAN puts the magnetic metals Cr, Fe and Co too low in energy beside many of their compounds, so one that has been made can seem unstable, most of all where that element is among its competing phases.", "In our tests r²SCAN made most magnetic metals' net moments too large, a few by over half. A weak moment can be several times too large, and even a large one may not be real."], "caution": "Some of these results are doubtful; see the notes after them.", "structure": {"cell": {"a": 4.565, "c": 4.488}, "sites": [["Fe", "2c", "1/3", "2/3", 0], ["Fe", "2e", 0, 0, 0.2448], ["Ni", "3g", 0.5, 0, 0.5]], "relaxed_in": "r²SCAN", "starting_structure": "a calculated one from the Alexandria database"}, "values": {"magnetic_order": "ferromagnetic", "kind_of_order_is_decided_in_this_method": true, "net_moment_μB_per_formula_unit": 13.48, "magnetisation_T": 1.94, "site_moments_μB": {"Fe1": 3.12, "Fe2": 2.88, "Ni": 0.76}, "spin_polarisation_at_fermi_level_percent": -44, "list_of_orders": [{"order": "parallel spins", "energy_meV_per_magnetic_atom": 0}, {"order": "spins opposed in none of the Fe2–Fe2 pairs at 2.19 Å, none at 2.29 Å, 1/3 of the Fe1–Fe1 pairs at 2.64 Å and 1/3 of the Fe1–Fe2 pairs at 2.86 Å", "energy_meV_per_magnetic_atom": 126}, {"order": "spins opposed in none of the Fe2–Fe2 pairs at 2.19 Å, all at 2.29 Å, none of the Fe1–Fe1 pairs at 2.64 Å and none of the Fe1–Fe2 pairs at 2.86 Å", "energy_meV_per_magnetic_atom": 132}, {"order": "spins opposed in all of the Fe2–Fe2 pairs at 2.19 Å, all at 2.29 Å, none of the Fe1–Fe1 pairs at 2.64 Å and half of the Fe1–Fe2 pairs at 2.86 Å", "energy_meV_per_magnetic_atom": 210}]}, "ground_state": {"method": "r²SCAN", "program": "dft", "energy_above_hull_meV_per_atom": 87}, "notes_on_the_results": {"notes": ["By their coarse meshes of k-points, the list's energies can be several meV off.", "The polarisation is averaged over about 0.1 eV, and is negative since it favours the minority spin.", "Another structure of this formula, one from Alexandria in space group P-1, lies 58 meV per atom below the crystal.", "This is the lowest state found from 17 collinear starts. The list's distances and energies, per Fe or Ni atom, are from rougher runs with fewer k-points, on the structure relaxed from parallel spins. With the two compared states relaxed and with the full k-points, the best other state (spins opposed in none of the Fe2–Fe2 pairs at 2.19 Å, all at 2.29 Å, none of Fe1–Fe1 at 2.64 Å and none of Fe1–Fe2 at 2.86 Å) lies 131 meV per Fe or Ni atom higher. The list leaves out further states, from +155 up."]}}